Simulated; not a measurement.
{"formula": "K2SrHfH8", "space_group": "I-4", "property": "Bader charges", "method": {"name": "r²SCAN, with Bader's analysis of the density", "program": "our DFT code", "known_error": "In our tests on over 100 crystals, our DFT code's and VASP's mean charges of an element differed by 0.01 e in the median, and by about 0.3 e at most, in perchlorates, where our DFT code's match a calculation with all the electrons."}, "notes": ["A Bader charge is not an oxidation state: in a salt it's usually smaller, and in an alloy it also counts how the atoms share the space.", "Our own script averages the atoms' charges, and gives any maximum of the density on a bond between two like atoms of a non-metal or metalloid to those atoms.", "The values leave out spin–orbit coupling.", "The remaining notes are on the crystal's structure and ground state.", "The gap in r²SCAN is typically 20 to 30% too narrow, by our tests."], "structure": {"cell": {"a": 6.203, "c": 8.895}, "sites": [["K", "2a", 0, 0, 0], ["K", "2c", 0, 0.5, 0.25], ["Sr", "2b", 0, 0, 0.5], ["Hf", "2d", 0, 0.5, 0.75], ["H", "8g", 0.1233, 0.3707, 0.5688], ["H", "8g", 0.1664, 0.7642, 0.6945]], "relaxed_in": "r²SCAN", "starting_structure": "a calculated one, made by putting other elements into a structure from the Materials Project or the Crystallography Open Database and relaxing it with the learned potential PET-OMat"}, "values": {"mean_charges_e": {"K": 0.8, "Sr": 1.53, "Hf": 2.09, "H": -0.65}, "mean_basin_volumes_Å3": {"K": 21.5, "Sr": 20.1, "Hf": 12.8, "H": 11.9}}, "ground_state": {"method": "r²SCAN", "program": "our DFT code", "energy_above_hull_meV_per_atom": 58, "magnetic_order": "none"}, "run_times": {"this_property": ["Our DFT code, r²SCAN single point with Bader charges (12 atoms, 6×6×6 k-mesh): 19 s on 4 vCPUs (Intel Xeon)."]}}